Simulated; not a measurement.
{"formula": "CePd2Sn2", "space_group": "P2_1/m", "property": "electric field gradients and quadrupole couplings", "method": {"name": "r²SCAN", "program": "our DFT code", "known_error": "In our tests on 74 crystals, none a known magnet or with a U, 83 quadrupole couplings lay typically 10% from the measured ones, but small ones can be far off, and in four salts with nearly degenerate d orbitals Fe's Mössbauer splittings were mostly 1.6 to 3 times too large."}, "notes": ["The gradients are for atoms at rest. Vzz is the tensor's principal value of largest size. A coupling is the size of eQVzz/h, for the isotope's tabulated quadrupole moment Q (Stone, IAEA, INDC(NDS)-0833, 2021). A site's number counts its element's sites in the structure's order.", "Spin–orbit coupling is left out, which can move the gradients at and beside Ce and Sn. In our tests it moved some heavy elements' by next to nothing, and Bi's in Bi₂Se₃ by over half.", "The gradients are those of the magnetic state, whose order, uneven filling of the orbitals or slight distortion can give a site a gradient or an asymmetry that the structure's symmetry forbids. Where it makes a site's atoms differ, the largest is given. An NQR line leaves out the hyperfine field of that order, which would split it.", "The remaining notes are on the crystal's structure and ground state.", "r²SCAN leaves the 4f electron of trivalent Ce at the Fermi level, which can make an insulator a metal. A partly filled 4f shell has several states in r²SCAN, and a calculation can end in one that is up to 0.1 eV per atom above the lowest.", "r²SCAN can give a metal moments that are too large, or that the real one lacks, and can choose the wrong order."], "caution": "Some of these results are doubtful; see the notes after them.", "structure": {"cell": {"a": 4.64, "b": 4.617, "c": 10.503, "beta": 91.29}, "sites": [["Ce", "2e", 0.239, 0.25, 0.2446], ["Pd", "2e", 0.2558, 0.25, 0.6289], ["Pd", "2e", 0.7889, 0.25, 0.001], ["Sn", "2e", 0.2798, 0.25, 0.8767], ["Sn", "2e", 0.7499, 0.25, 0.5004]], "relaxed_in": "r²SCAN", "starting_structure": "a calculated one from the Materials Project"}, "values": {"sites": {"Ce": {"Vzz_1e21_V_per_m2": null}, "Pd1": {"Vzz_1e21_V_per_m2": 0.44, "asymmetry": 0.18, "Vzz_axis": "along a", "isotope": "105Pd", "quadrupole_coupling_size_MHz": 7.06, "highest_NQR_line_MHz": 2.11}, "Pd2": {"Vzz_1e21_V_per_m2": 2.22, "asymmetry": 0.84, "Vzz_axis": "at 68° to its shortest bond (to Sn)", "isotope": "105Pd", "quadrupole_coupling_size_MHz": 35.4, "highest_NQR_line_MHz": 9.61}, "Sn1": {"Vzz_1e21_V_per_m2": 3.04, "asymmetry": 0.66}, "Sn2": {"Vzz_1e21_V_per_m2": -13.2, "asymmetry": 0.06}}}, "ground_state": {"method": "r²SCAN", "program": "our DFT code", "energy_above_hull_meV_per_atom": 0, "magnetic_order": "antiferromagnetic", "kind_of_order_is_decided_in_this_method": false}, "notes_on_the_results": {"notes": ["In 10²¹ V/m², Vzz comes out as +2.94 (asymmetry 0.19) at Ce. That isn't given as a value, since the f shell may be partly filled, and this calculation can't be relied on for which of its orbitals are filled.", "At Pd1, a coarser mesh of k-points changes the gradient by 24%.", "At Pd2, a coarser mesh of k-points changes the gradient by 16%.", "By Löwdin's projections, Pd1's d orbitals hold 9.33 electrons, and dxy + dx²−y² − (dxz + dyz)/2 − dz² is +0.02, with z along the axis of Vzz; Pd2's d orbitals hold 9.34 electrons, and dxy + dx²−y² − (dxz + dyz)/2 − dz² is 0.00, with z along the axis of Vzz. These counts move charge from anions to cations, so they compare only between sites with like neighbours, and to about 0.03 electron. A positive imbalance makes Vzz more positive, but uneven p orbitals, which aren't counted, often outweigh it.", "The gradient at Pd1 and Pd2 is what is left of large parts that cancel. In our repeats of gradients over 0.3 × 10²¹ V/m² that passed our other checks, our DFT code's and VASP's sizes differed by over a quarter at 3 of 36 sites of Pd and 12 of 55 of Pt.", "At Sn1 and Sn2, a coarser mesh of k-points may change the gradient by up to a quarter, or by 0.04 × 10²¹ V/m² where it is small.", "Where the asymmetry is near 1, Vzz's sign and axis say little.", "The remaining notes are on the crystal's structure and ground state.", "The crystal's relaxation began in space group P4/nmm with 10 atoms in the primitive cell, and didn't keep that symmetry.", "The magnetic order is undecided, since the lowest states are too close to rank with confidence."]}, "run_times": {"this_property": ["Our DFT code, r²SCAN single point with electric field gradients, 2 runs (20 atoms, spin-polarised): 2.6 min (192 k-points) and 6.6 min (420 k-points) on 16 vCPUs (AMD EPYC).", "Our DFT code, r²SCAN single point (20 atoms, 192 k-points, spin-polarised): 2.9 min on 16 vCPUs (AMD EPYC).", "Together these used 3.2 vCPU-hours."]}}